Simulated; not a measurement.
{"formula": "C14H12N6S2", "space_group": "P-1", "property": "Bader charges", "method": {"name": "r²SCAN+rVV10, with Bader's analysis of the density", "program": "our DFT code", "known_error": "In our tests on over 100 crystals, our DFT code's and VASP's mean charges of an element differed by 0.01 e in the median, and by about 0.3 e at most, in perchlorates, where our DFT code's match a calculation with all the electrons."}, "notes": ["Sites are numbered by element in the order of the structure's list, and are given only where an element's atoms differ by 0.05 e or more.", "A Bader charge is not an oxidation state: in a salt it's usually smaller, and in an alloy it also counts how the atoms share the space.", "Our own script averages the atoms' charges, and gives any maximum of the density on a bond between two like atoms of a non-metal or metalloid to those atoms.", "The remaining notes are on the crystal's structure and ground state.", "In a crystal of molecules, the gap in r²SCAN+rVV10 was typically 35 to 45% narrower than by G₀W₀ in our tests."], "structure": {"cell": {"a": 4.571, "b": 11.23, "c": 14.404, "alpha": 74.45, "beta": 83.4, "gamma": 81.28}, "sites": [["C", "2i", 0.023, 0.2226, 0.1899], ["C", "2i", 0.0426, 0.6481, 0.8374], ["C", "2i", 0.1003, 0.8458, 0.8599], ["C", "2i", 0.125, 0.6344, 0.3326], ["C", "2i", 0.2119, 0.1592, 0.2714], ["C", "2i", 0.2048, 0.8032, 0.5823], ["C", "2i", 0.2833, 0.7832, 0.9326], ["C", "2i", 0.2715, 0.2939, 0.8632], ["C", "2i", 0.2762, 0.1679, 0.8697], ["C", "2i", 0.336, 0.7013, 0.263], ["C", "2i", 0.3394, 0.6539, 0.953], ["C", "2i", 0.3488, 0.8288, 0.2498], ["C", "2i", 0.4519, 0.3263, 0.4958], ["C", "2i", 0.468, 0.3603, 0.7958], ["H", "2i", 0.0517, 0.408, 0.1996], ["H", "2i", 0.0589, 0.9468, 0.8401], ["H", "2i", 0.122, 0.5361, 0.3356], ["H", "2i", 0.1243, 0.1133, 0.9218], ["H", "2i", 0.1193, 0.3394, 0.9103], ["H", "2i", 0.1946, 0.8792, 0.2934], ["H", "2i", 0.2683, 0.4701, 0.5568], ["H", "2i", 0.3259, 0.2242, 0.2939], ["H", "2i", 0.387, 0.8336, 0.9718], ["H", "2i", 0.3761, 0.0859, 0.2529], ["H", "2i", 0.4876, 0.6017, 0.0079], ["H", "2i", 0.4707, 0.4586, 0.7896], ["N", "2i", 0.0531, 0.3108, 0.6112], ["N", "2i", 0.1589, 0.6868, 0.6115], ["N", "2i", 0.2204, 0.5868, 0.9067], ["N", "2i", 0.2418, 0.3815, 0.5497], ["N", "2i", 0.3574, 0.6119, 0.5671], ["N", "2i", 0.4632, 0.1067, 0.8144], ["S", "2i", 0.0039, 0.9255, 0.6233], ["S", "2i", 0.4999, 0.1676, 0.5061]], "relaxed_in": "r²SCAN+rVV10", "starting_structure": "a measured one from the Crystallography Open Database"}, "values": {"mean_charges_e": {"C": 0.28, "H": 0.11, "N": -0.97, "S": 0.25}, "charges_of_unlike_sites_e": {"C1": -0.01, "C2": 0.57, "C3": -0.04, "C4": 0.64, "C5": -0.09, "C6": 0.33, "C7": -0.04, "C8": -0.03, "C9": 0.53, "C10": 0.0, "C11": 0.53, "C12": 0.58, "C13": 1.02, "C14": -0.04, "H1": 0.05, "H2": 0.08, "H3": 0.08, "H4": 0.05, "H5": 0.09, "H6": 0.07, "H7": 0.52, "H8": 0.08, "H9": 0.06, "H10": 0.11, "H11": 0.1, "H12": 0.09, "N1": -0.77, "N2": -0.76, "N3": -1.3, "N4": -0.89, "N5": -0.79, "N6": -1.3, "S1": 0.18, "S2": 0.32}, "mean_basin_volumes_Å3": {"C": 9.7, "H": 6.2, "N": 14.7, "S": 23.6}}, "ground_state": {"method": "r²SCAN+rVV10", "program": "our DFT code", "energy_above_hull_meV_per_atom": 275, "magnetic_order": "none"}, "run_times": {"this_property": ["Our DFT code, r²SCAN+rVV10 single point with Bader charges (68 atoms, 64 k-points): 94 s on 16 vCPUs (Intel Xeon)."]}}